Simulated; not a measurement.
{"formula": "In3AlP4", "space_group": "P-43m", "property": "point defect", "of": {"defect": "Mg on In's site"}, "method": {"name": "r²SCAN supercell at one k-point, searched from several starting structures in PBEsol, corrected for its size, and set against HSE06's band edges", "program": "VASP 6.6.1, with our DFT code for the band edges and the permittivity, and pydefect 0.10.1 for the correction", "known_error": "Twenty-four acceptors' levels were 0.26 eV from measured ones on average, and mostly too deep; formation energies were 0.5 eV off for Schottky and Frenkel pairs, nearly all in halides, and a like calculation of neutral oxygen vacancies was 0.8 eV off."}, "notes": ["Charges from +1 to −1 were calculated, in a supercell of 48 atoms whose images lie 10.0 Å apart. There, at one mean-value k-point, away from Γ, VASP relaxed eight defect structures with PBEsol, and then, with r²SCAN, the best at each charge that the defect held. A relaxation stops, often at its first step in the second functional, once it is predicted to gain under 4 meV more in the first or 8 meV in the second, and that gain is counted. One that runs out of steps may have up to 50 meV left. The size correction (after Kumagai and Oba) uses a static permittivity of 11.7.", "Only the nearest neighbours are listed, so longer bonds may be left out.", "The remaining notes are on the crystal's structure and ground state.", "The gap in r²SCAN is typically 20 to 30% too narrow, by our tests."], "structure": {"cell": {"a": 5.793}, "sites": [["In", "3c", 0, 0.5, 0.5], ["Al", "1a", 0, 0, 0], ["P", "4e", 0.2386, 0.2386, 0.2386]], "relaxed_in": "r²SCAN", "starting_structure": "a calculated one from the Alexandria database"}, "values": {"host_band_gap_eV": 2.0, "stable_charges": [0, -1], "transition_levels": [{"charges": "0/-1", "above_valence_band_eV": 0.08, "below_conduction_band_eV": 1.92, "kind": "shallow acceptor"}], "formation_energy_with_fermi_level_at_valence_band_top_eV": {"+1": 2.07, "0": 1.32, "-1": 1.4}, "formation_energy_with_fermi_level_in_mid_gap_eV": 0.4, "growth_for_these_energies": {"favours_the_defect": "most", "chemical_potentials_from_elements_at_0_K_eV": {"Mg": -1.25, "In": -0.57}, "in_equilibrium_with": ["the phases into which the crystal would decompose, in its place", "solid AlP from the Materials Project", "solid Mg₃P₂ from the Materials Project", "solid MgP₄ from the Materials Project"]}}, "ground_state": {"method": "r²SCAN", "program": "our DFT code", "energy_above_hull_meV_per_atom": 9, "magnetic_order": "none"}, "notes_on_the_results": {"notes": ["Aligned by the mean electrostatic potential, HSE06's valence-band top lies 0.25 eV below r²SCAN's, and its conduction-band bottom 0.06 eV above r²SCAN's, whose gap is 1.69 eV with the supercell's settings. Unless it is said below, a deep level stays put while those edges move, so its depth changes by that edge's shift.", "The level (0/−1) is shallow: no deeper state of its hole was found by a search that began in PBEsol, and a hydrogen-like model with a calculated band mass of 0.82 free-electron masses binds it by roughly 0.081 eV. No positive state was found to be stable in the gap (though the crossing (+1/−1) lies only 0.33 eV inside the valence band).", "At a charge of −1, it has 4 P at 2.50 Å, where In had 4 P at 2.55 Å.", "At a charge of +1 it or the atoms near it can rearrange, but the best such structure that was found misses being stable by 0.75 eV where it comes nearest: it has 4 P at 2.42 to 2.54 Å, where In had 4 P at 2.55 Å, and lies 0.5 Å off the site, and 2 P atoms have moved 0.9 Å off their sites.", "These energies put the crystal 9 meV per atom above its competing phases of other formulas, which is within the functional's error, so it is taken as level with them, which narrows the chemical potentials' range or fixes them.", "With the Fermi level less than 0.60 eV below the conduction-band bottom its energy is below zero, so it would form until it had pushed the Fermi level back."]}, "run_times": {"this_property": ["Our DFT code, r²SCAN single point (8 atoms, 54 k-points): 5 s on 4 vCPUs (AMD EPYC).", "Our DFT code, HSE06 single point with band energies (8 atoms, 54 k-points, bands at 1 k-point): 16 s on 16 vCPUs (AMD EPYC).", "Our DFT code, r²SCAN single point with band energies (8 atoms, 5×5×5 k-mesh, bands at 4 k-points): 6 s on 4 vCPUs (AMD EPYC).", "Our DFT code, r²SCAN DFPT Γ-point phonons, permittivity and Born charges with their ground state (8 atoms, 5×5×5 k-mesh, further k-points of its own for the field's response): 20 s on 16 vCPUs (AMD EPYC).", "pydefect, finite-size charge corrections, 7 runs: 1 to 3 s each on 4 vCPUs (AMD EPYC), summing to 15 s.", "Its runs, timed or not, include those on the perfect crystal, and any on an element, but not those behind its hull of competing phases."]}}